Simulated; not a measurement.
{"material": "Ba(110) on Si-ended RuSi(111) (caesium chloride structure)", "family": "metal films on silicides and a germanide", "design": {"metal": "Ba(110)", "substrate": "RuSi(111):Si"}, "interface": "Ba(110) on Si-ended RuSi(111) (caesium chloride structure)", "metal_structure": "bcc", "model": "A clean film on a clean face, at 0 K. It is strained to a common cell with at least six of its atoms to a layer, and never to a smaller one or a multiple of that, even where the two lattices match, so it usually meets the face at many different sites. The work of adhesion is the work to part them, or twice the metal's surface energy if that is less. The contact angle follows from it by the Young–Dupré equation.", "method": "r²SCAN+rVV10 with PAW at 450 eV, in the DFT code. The learned potential PET-MAD searched for the face's reconstruction and the film's placing, and DFT relaxed the lowest that it found, with the ceramic's lower half held and the film's outer layers rigid. There is no dipole correction. Each material's crystal and surface energy, and an insulator's band edges, were calculated once beforehand, and aren't among this design's timed runs.", "check_against_measurements": {"summary": "No measurement of wetting was found for these crystals, so the values are unchecked. On insulating oxides and halides, the same method's changes were 0.73 J/m² off, against 0.84 for predicting none.", "properties": {}}, "warnings": ["This face's ending names its highest atoms, or an ionic crystal's highest cation, which needn't make up its whole outer plane."], "caution": "Some of these results are doubtful; see the notes after them.", "work_of_adhesion_J_per_m2": 0.8, "work_to_part_J_per_m2": 2.19, "work_to_part_before_sides_relax_J_per_m2": 2.44, "work_to_part_by_PET_MAD_J_per_m2": 2.01, "given_back_as_sides_relax_J_per_m2": {"film": 0.21, "ceramic": 0.04}, "contact_angle_degrees": 0, "metal_surface_energy_J_per_m2": 0.4, "ceramic_surface_energy_mean_of_both_faces_J_per_m2": 2.55, "first_layer_above_highest_ceramic_atom_angstrom": 2.11, "first_layer_to_nearest_ceramic_atom": {"Ba–Ru": {"least_angstrom": 3.51, "mean_angstrom": 3.69, "film_atoms": 8, "film_atoms_near_the_least": 8, "near_means_within_angstrom": 0.35}, "Ba–Si": {"least_angstrom": 3.1, "mean_angstrom": 3.15, "film_atoms": 8, "film_atoms_near_the_least": 8, "near_means_within_angstrom": 0.35}}, "in_the_top_angstrom_of_a_cell_of_the_bare_face": "1 Si and 1 Ru", "area_angstrom2": 146.5, "film_principal_strains": [0.0263, 0.0056], "angle_as_laid_between_film_shortest_in_plane_bond_and_face_shortest_repeat_degrees": 5.8, "k_mesh": [4, 2, 1], "crystals": ["RuSi is indexed in Pm-3m, with a = 2.908 Å, as DFT relaxed it. It started from the Materials Project's entry mp-381, which PET-MAD relaxed first."], "structure_relaxed_by_PET_MAD": {"cell_angstrom": [[6.169, 3.562, 0.0], [-10.282, 17.809, 0.0], [0.0, 0.0, 31.336]], "elements": ["Ru", "Ru", "Ru", "Ru", "Ru", "Ru", "Ru", "Ru", "Ru", "Ru", "Si", "Si", "Si", "Si", "Si", "Si", "Si", "Si", "Si", "Si", "Ru", "Ru", "Ru", "Ru", "Ru", "Ru", "Ru", "Ru", "Ru", "Ru", "Si", "Si", "Si", "Si", "Si", "Si", "Si", "Si", "Si", "Si", "Ru", "Ru", "Ru", "Ru", "Ru", "Ru", "Ru", "Ru", "Ru", "Ru", "Si", "Si", "Si", "Si", "Si", "Si", "Si", "Si", "Si", "Si", "Ru", "Ru", "Ru", "Ru", "Ru", "Ru", "Ru", "Ru", "Ru", "Ru", "Si", "Si", "Si", "Si", "Si", "Si", "Si", "Si", "Si", "Si", "Ru", "Ru", "Ru", "Ru", "Ru", "Ru", "Ru", "Ru", "Ru", "Ru", "Si", "Si", "Si", "Si", "Si", "Si", "Si", "Si", "Si", "Si", "Ba", "Ba", "Ba", "Ba", "Ba", "Ba", "Ba", "Ba", "Ba", "Ba", "Ba", "Ba", "Ba", "Ba", "Ba", "Ba", "Ba", "Ba", "Ba", "Ba", "Ba", "Ba", "Ba", "Ba", "Ba", "Ba", "Ba", "Ba", "Ba", "Ba", "Ba", "Ba"], "positions_angstrom": [[-4.113, 16.621, 5.5], [-8.226, 16.621, 5.5], [-2.056, 13.06, 5.5], [-6.169, 13.06, 5.5], [-0.0, 9.498, 5.5], [-4.113, 9.498, 5.5], [2.056, 5.936, 5.5], [-2.056, 5.936, 5.5], [4.113, 2.374, 5.5], [-0.0, 2.374, 5.5], [-2.056, 17.808, 6.13], [-6.169, 17.808, 6.13], [-0.0, 14.247, 6.13], [-4.113, 14.247, 6.13], [2.056, 10.685, 6.13], [-2.056, 10.685, 6.13], [4.113, 7.123, 6.13], [-0.0, 7.123, 6.13], [6.169, 3.562, 6.13], [2.056, 3.562, 6.13], [-6.169, 15.434, 7.111], [-4.113, 18.996, 7.111], [-4.113, 11.872, 7.111], [-2.056, 15.434, 7.111], [-2.056, 8.311, 7.111], [-0.0, 11.872, 7.111], [-0.0, 4.749, 7.111], [2.056, 8.311, 7.111], [2.056, 1.187, 7.111], [4.113, 4.749, 7.111], [-4.113, 16.621, 7.823], [-8.225, 16.621, 7.823], [-2.056, 13.06, 7.823], [-6.169, 13.06, 7.823], [0.0, 9.498, 7.823], [-4.113, 9.498, 7.823], [2.056, 5.936, 7.823], [-2.056, 5.936, 7.823], [4.113, 2.374, 7.823], [0.0, 2.374, 7.823], [-8.225, 14.247, 8.686], [-6.169, 17.809, 8.686], [-6.169, 10.685, 8.686], [-4.113, 14.247, 8.686], [-4.113, 7.123, 8.686], [-2.056, 10.685, 8.686], [-2.056, 3.562, 8.686], [-0.0, 7.123, 8.686], [0.0, 0.0, 8.686], [2.056, 3.562, 8.686], [-6.175, 15.434, 9.515], [-4.12, 18.994, 9.52], [-4.105, 11.879, 9.489], [-2.056, 15.436, 9.504], [-2.055, 8.311, 9.504], [0.009, 11.877, 9.489], [-0.006, 4.745, 9.52], [2.053, 8.307, 9.515], [2.048, 1.183, 9.521], [4.104, 4.745, 9.521], [-4.114, 16.61, 10.34], [-8.231, 16.608, 10.345], [-2.038, 13.066, 10.3], [-6.169, 13.056, 10.321], [-0.002, 9.498, 10.321], [-4.096, 9.508, 10.301], [2.043, 5.936, 10.345], [-2.066, 5.94, 10.34], [4.108, 2.364, 10.346], [-0.01, 2.373, 10.346], [-8.23, 14.224, 11.313], [-6.184, 17.783, 11.326], [-6.137, 10.702, 11.275], [-4.108, 14.26, 11.282], [-4.097, 7.121, 11.283], [-2.025, 10.706, 11.274], [-2.084, 3.56, 11.325], [-0.02, 7.13, 11.313], [-0.021, -0.024, 11.33], [2.026, 3.554, 11.33], [-6.177, 15.403, 11.987], [-4.126, 18.957, 11.998], [-4.068, 11.906, 11.934], [-2.043, 15.406, 11.97], [-2.07, 8.336, 11.97], [0.053, 11.895, 11.934], [-0.039, 4.756, 11.999], [2.028, 8.318, 11.988], [2.033, 1.166, 11.994], [4.084, 4.738, 11.995], [-4.1, 16.518, 12.788], [-8.235, 16.568, 12.787], [-1.922, 13.014, 12.71], [-6.141, 12.953, 12.742], [-0.074, 9.578, 12.741], [-4.081, 9.637, 12.71], [2.007, 5.954, 12.786], [-2.138, 6.0, 12.788], [4.093, 2.344, 12.784], [-0.035, 2.371, 12.784], [-6.128, 17.695, 14.95], [-4.115, 21.335, 14.957], [-8.264, 21.388, 14.955], [-6.252, 25.033, 14.949], [-10.432, 25.129, 14.935], [-8.562, 28.902, 14.936], [-14.215, 31.575, 14.927], [-1.968, 17.584, 14.937], [-4.548, 15.162, 18.858], [-2.69, 19.088, 18.838], [-7.011, 19.462, 18.838], [-5.159, 23.378, 18.838], [-9.491, 23.749, 18.836], [-7.65, 27.656, 18.852], [-12.104, 28.197, 18.474], [-10.418, 32.416, 18.486], [-5.711, 17.192, 22.294], [-3.911, 21.199, 22.294], [-8.281, 21.644, 22.294], [-6.482, 25.651, 22.294], [-10.852, 26.097, 22.294], [-9.052, 30.104, 22.294], [-13.422, 30.549, 22.294], [-1.341, 16.747, 22.294], [-4.426, 14.966, 25.836], [-2.626, 18.973, 25.836], [-6.996, 19.418, 25.836], [-5.197, 23.425, 25.836], [-9.566, 23.87, 25.836], [-7.767, 27.877, 25.836], [-12.137, 28.323, 25.836], [-10.338, 32.33, 25.836]]}, "structure_relaxed_by_DFT": {"cell_angstrom": [[6.169, 3.562, 0.0], [-10.282, 17.809, 0.0], [0.0, 0.0, 31.336]], "elements": ["Ru", "Ru", "Ru", "Ru", "Ru", "Ru", "Ru", "Ru", "Ru", "Ru", "Si", "Si", "Si", "Si", "Si", "Si", "Si", "Si", "Si", "Si", "Ru", "Ru", "Ru", "Ru", "Ru", "Ru", "Ru", "Ru", "Ru", "Ru", "Si", "Si", "Si", "Si", "Si", "Si", "Si", "Si", "Si", "Si", "Ru", "Ru", "Ru", "Ru", "Ru", "Ru", "Ru", "Ru", "Ru", "Ru", "Si", "Si", "Si", "Si", "Si", "Si", "Si", "Si", "Si", "Si", "Ru", "Ru", "Ru", "Ru", "Ru", "Ru", "Ru", "Ru", "Ru", "Ru", "Si", "Si", "Si", "Si", "Si", "Si", "Si", "Si", "Si", "Si", "Ru", "Ru", "Ru", "Ru", "Ru", "Ru", "Ru", "Ru", "Ru", "Ru", "Si", "Si", "Si", "Si", "Si", "Si", "Si", "Si", "Si", "Si", "Ba", "Ba", "Ba", "Ba", "Ba", "Ba", "Ba", "Ba", "Ba", "Ba", "Ba", "Ba", "Ba", "Ba", "Ba", "Ba", "Ba", "Ba", "Ba", "Ba", "Ba", "Ba", "Ba", "Ba", "Ba", "Ba", "Ba", "Ba", "Ba", "Ba", "Ba", "Ba"], "positions_angstrom": [[-4.113, 16.621, 5.5], [-8.226, 16.621, 5.5], [-2.056, 13.06, 5.5], [-6.169, 13.06, 5.5], [-0.0, 9.498, 5.5], [-4.113, 9.498, 5.5], [2.056, 5.936, 5.5], [-2.056, 5.936, 5.5], [4.113, 2.374, 5.5], [-0.0, 2.374, 5.5], [-2.056, 17.808, 6.13], [-6.169, 17.808, 6.13], [-0.0, 14.247, 6.13], [-4.113, 14.247, 6.13], [2.056, 10.685, 6.13], [-2.056, 10.685, 6.13], [4.113, 7.123, 6.13], [-0.0, 7.123, 6.13], [6.169, 3.562, 6.13], [2.056, 3.562, 6.13], [-6.169, 15.434, 7.111], [-4.113, 18.996, 7.111], [-4.113, 11.872, 7.111], [-2.056, 15.434, 7.111], [-2.056, 8.311, 7.111], [0.0, 11.872, 7.111], [-0.0, 4.749, 7.111], [2.056, 8.311, 7.111], [2.056, 1.187, 7.111], [4.113, 4.749, 7.111], [-4.113, 16.621, 7.823], [-8.225, 16.621, 7.823], [-2.056, 13.06, 7.823], [-6.169, 13.06, 7.823], [0.0, 9.498, 7.823], [-4.113, 9.498, 7.823], [2.056, 5.936, 7.823], [-2.056, 5.936, 7.823], [4.113, 2.374, 7.823], [0.0, 2.374, 7.823], [-8.225, 14.247, 8.686], [-6.169, 17.809, 8.686], [-6.169, 10.685, 8.686], [-4.113, 14.247, 8.686], [-4.113, 7.123, 8.686], [-2.056, 10.685, 8.686], [-2.056, 3.562, 8.686], [0.0, 7.123, 8.686], [0.0, 0.0, 8.686], [2.056, 3.562, 8.686], [-6.174, 15.439, 9.496], [-4.12, 18.997, 9.502], [-4.104, 11.876, 9.476], [-2.056, 15.437, 9.486], [-2.054, 8.309, 9.486], [0.007, 11.878, 9.476], [-0.002, 4.742, 9.502], [2.058, 8.304, 9.496], [2.05, 1.184, 9.503], [4.107, 4.744, 9.503], [-4.11, 16.611, 10.341], [-8.229, 16.61, 10.341], [-2.043, 13.058, 10.303], [-6.158, 13.053, 10.325], [-0.0, 9.51, 10.325], [-4.107, 9.51, 10.304], [2.045, 5.938, 10.341], [-2.064, 5.943, 10.34], [4.108, 2.366, 10.338], [-0.01, 2.374, 10.338], [-8.232, 14.238, 11.256], [-6.18, 17.791, 11.272], [-6.135, 10.704, 11.217], [-4.114, 14.275, 11.22], [-4.09, 7.108, 11.219], [-2.023, 10.704, 11.218], [-2.078, 3.561, 11.271], [-0.012, 7.122, 11.256], [-0.015, -0.02, 11.275], [2.031, 3.559, 11.275], [-6.177, 15.408, 11.953], [-4.122, 18.964, 11.955], [-4.059, 11.92, 11.931], [-2.037, 15.408, 11.935], [-2.069, 8.34, 11.935], [0.069, 11.895, 11.931], [-0.033, 4.756, 11.956], [2.03, 8.316, 11.953], [2.039, 1.174, 11.95], [4.093, 4.74, 11.95], [-4.1, 16.524, 12.802], [-8.236, 16.583, 12.794], [-1.9, 13.035, 12.69], [-6.156, 12.962, 12.727], [-0.079, 9.557, 12.727], [-4.056, 9.646, 12.691], [2.017, 5.947, 12.794], [-2.135, 5.996, 12.802], [4.099, 2.348, 12.786], [-0.029, 2.376, 12.786], [-6.121, 17.707, 14.929], [-4.105, 21.349, 14.931], [-8.24, 21.388, 14.93], [-6.232, 25.024, 14.93], [-10.397, 25.089, 14.904], [-8.508, 28.828, 14.868], [-14.24, 31.64, 14.87], [-1.979, 17.631, 14.903], [-4.543, 15.148, 18.845], [-2.689, 19.068, 18.842], [-7.024, 19.444, 18.867], [-5.185, 23.382, 18.868], [-9.512, 23.762, 18.842], [-7.663, 27.677, 18.844], [-12.081, 28.227, 18.484], [-10.391, 32.414, 18.49], [-5.71, 17.19, 22.3], [-3.911, 21.197, 22.3], [-8.28, 21.642, 22.3], [-6.481, 25.649, 22.3], [-10.851, 26.094, 22.3], [-9.052, 30.101, 22.3], [-13.421, 30.547, 22.3], [-1.34, 16.745, 22.3], [-4.425, 14.964, 25.842], [-2.626, 18.971, 25.842], [-6.995, 19.416, 25.842], [-5.196, 23.423, 25.842], [-9.566, 23.868, 25.842], [-7.766, 27.875, 25.842], [-12.136, 28.32, 25.842], [-10.337, 32.327, 25.842]]}, "work_of_adhesion_is_capped": "The calculated work to part is larger than the metal's own work of cohesion, so the work of adhesion is the latter. The work to part is the interface's, and a margin of under about 0.1 J/m² doesn't settle which would break first.", "notes_on_the_results": {"warnings": ["The first layer's atoms have moved sideways against one another by 0.9 Å in rms, so that layer has turned or rearranged under the rest of the film, and the results are for that structure. In PET-MAD this placing takes 2.01 J/m² to part, against a median of 2.01 for all 16."]}, "run_times": ["search of a film's placings with PET-MAD (132 atoms): 213 s on 16 vCPUs (AMD EPYC).", "r²SCAN+rVV10 relaxation of a slab, 5 runs (32 to 132 atoms): 34 to 344 s each on 16 vCPUs (AMD EPYC, Intel Xeon)."]}